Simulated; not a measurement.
{"molecule": "GaMe2(SiCl3)", "what": "The cross section and rate for the ionisation of dimethyl(trichlorosilyl)gallium by electrons, with its polarisability, in the gas", "formula": "C2H6Cl3GaSi", "ligands": {"Me": "methyl", "SiCl3": "trichlorosilyl"}, "about": "Each species is calculated as one molecule in vacuum, in its lowest form found. Molecules are chosen to fill series, and some have never been made.", "series": ["The ions of MMe2(SiCl3), in the gas", "The ions of GaMe2X, in the gas"], "method": {"structure": "The lowest form found of the neutral, a singlet, from starts that the learned potential OrbMol-v2 proposed. It was relaxed in ωB97X-D3(BJ), in PySCF.", "cross_section": "The binary-encounter-Bethe (BEB) model of Kim and Rudd (Phys. Rev. A 50, 3954), a formula with no fitted constant, on the binding and kinetic energies of Hartree–Fock orbitals from PySCF 2.15.1. Those are in def2-TZVP. The level with the largest share (96%) of the orbital that ωB97X-D3(BJ)'s ion lacks is moved to ωB97M-V's vertical ionisation energy, as is any that lies above that, and the others keep Hartree–Fock's energies, which are often too deep. The rates depend strongly on those levels, so they're rougher than the peak. It's the total over all the ions that a collision gives, but leaves out excitation followed by autoionisation. Orbitals of like energies are listed together. Atoms beyond Ne have that basis uncontracted, and SBKJC core potentials, after Huo and Kim (Chem. Phys. Lett. 319, 576). Ionisation from those cores is left out.", "on_G₀W₀'s_levels": "The same sum, on ωB97X-D3(BJ)'s orbitals in that basis, with their binding energies from PySCF's G₀W₀ (density-fitted, by analytic continuation), and with no level moved. Each estimates a band of the photoelectron spectrum, without spin–orbit coupling, though beyond about 20 eV a real band often breaks up into satellites. Levels that DFT puts deeper than 40 eV only keep DFT's energies, and are marked so. A level's make-up is Löwdin's, in the free atoms' orbitals.", "dipole_and_polarisability": "ωB97M-V without its VV10 term, in PySCF, with all electrons in x2c-TZVPPall and diffuse functions. The polarisability is the electronic part alone, from the dipole in small static fields."}, "checks_against_measurements": ["On 13 measured peak cross sections of main-group molecules (etchants, CO2 and halides of Si, Ga, Ge and Sn), BEB on Hartree–Fock's levels is off by a mean of 1.54 Å² (20.6%), and it misses the limits that were set beforehand (20% in values, 50% in their differences, and 85% of those with the right sign). Its mean signed error is -9.8%, and its largest is 3.71 Å². Its differences between related molecules are 38% off, and 10 of the 11 that are clearly not zero have the right sign. On those 13, BEB on G₀W₀'s levels is off by 22.7%, and misses the limits too. On 7 more (alcohols, oxides of nitrogen and C2H2), which are too few to judge, the two are off by 12.5% and 20.6%, or 16.1% and 19.5% with a rough value for SiMe4.", "The rates, and the cross sections away from the peak, aren't checked.", "On 240 measured photoelectron bands up to 20 eV, of 50 small closed-shell molecules with no metal (matched in order), G₀W₀ is off by a mean of 0.24 eV (1.6%) and at most 1.0 eV, which passes the limit of 3% that was set beforehand. On 58 measured first bands of closed shells, many with heavy atoms, G₀W₀ is off by a mean of 0.15 eV (1.3%) and at most 0.5 eV, which passes the limit of 3% that was set beforehand. Radicals' aren't checked.", "On 16 measured polarisabilities (of hydrides, halides, three metallocenes and OsO4), ωB97M-V is off by a mean of 0.31 Å³ (3.6%), which passes the limit of 6% that was set beforehand, as do its trends. It had no case like this one, so this counts as unchecked."], "vertical_ionisation_energy_eV": {"ωB97M-V": 9.36, "PBE0-D3(BJ)": 9.14, "r²SCAN-D4": 8.97, "B2GP-PLYP-D3(BJ)": 9.3, "CCSD(T)": 9.45}, "Hartree–Fock_orbitals_[binding_eV,kinetic_eV,electrons]": [[10.1, 27.5, 2, "moved to the ionisation energy"], [11.1, 33.6, 2], [12.3, 24.9, 2], [12.6, 24.2, 4], [13.4, 22.6, 4], [13.9, 23.8, 2], [15.0, 25.7, 6], [15.3, 21.7, 4], [15.3, 25.2, 2], [15.8, 20.7, 2], [19.0, 16.8, 2], [25.3, 37.2, 4], [29.7, 14.9, 4], [30.8, 14.3, 2], [32.1, 348.5, 10], [123.3, 166.8, 6], [179.2, 88.6, 2], [305.3, 435.9, 4]], "BEB_cross_section_Å²": {"10 eV": 0.106, "12 eV": 0.542, "15 eV": 2.3, "20 eV": 7.29, "30 eV": 14.0, "50 eV": 19.4, "70 eV": 20.4, "100 eV": 19.7, "200 eV": 15.5, "500 eV": 9.08, "1000 eV": 5.55}, "its_peak": {"eV": 72, "Å²": 20.4}, "BEB_rate_coefficient_for_Maxwellian_electrons_m³_per_s": {"kT = 2 eV": {"value": 4e-16, "with_the_methods'_highest_and_lowest_ionisation_energies": [3.9e-16, 4.5e-16]}, "kT = 3 eV": {"value": 3.5e-15, "with_the_methods'_highest_and_lowest_ionisation_energies": [3.5e-15, 3.8e-15]}, "kT = 5 eV": {"value": 2.5e-14, "with_the_methods'_highest_and_lowest_ionisation_energies": [2.5e-14, 2.6e-14]}, "kT = 10 eV": {"value": 1.4e-13, "with_the_methods'_highest_and_lowest_ionisation_energies": [1.4e-13, 1.4e-13]}}, "on_G₀W₀'s_levels": {"G₀W₀_levels_[binding_eV,kinetic_eV,electrons,make-up]": [[9.6, 29.4, 2, "34% Cl 3p"], [10.5, 35.7, 2, "71% C 2p"], [11.5, 25.2, 2, "100% Cl 3p"], [11.9, 24.4, 4, "97% Cl 3p"], [12.5, 22.7, 4, "98% Cl 3p"], [13.0, 24.2, 2, "61% Cl 3p"], [14.2, 26.7, 6, "56% C 2p, 36% H 1s"], [14.3, 21.6, 4, "73% Cl 3p"], [14.4, 26.0, 2, "59% C 2p, 33% H 1s"], [14.7, 21.8, 2, "26% C 2p, 23% Ga 4s"], [17.4, 17.5, 2, "43% Cl 3p, 27% Si 3s"], [22.3, 47.4, 4, "48% C 2s, 36% H 1s"], [25.0, 16.7, 4, "85% Cl 3s"], [26.1, 13.1, 2, "74% Cl 3s"], [26.2, 345.6, 10, "98% Ga 3d"], [105.4, 165.7, 6, "100% Ga 3p", "DFT's"], [156.3, 87.9, 2, "99% Ga 3s", "DFT's"], [279.4, 435.5, 4, "99% C 1s", "DFT's"]], "BEB_cross_section_Å²": {"10 eV": 0.0649, "12 eV": 0.628, "15 eV": 3.23, "20 eV": 8.88, "30 eV": 16.3, "50 eV": 21.9, "70 eV": 22.8, "100 eV": 21.9, "200 eV": 17.1, "500 eV": 10.0, "1000 eV": 6.1}, "its_peak": {"eV": 69, "Å²": 22.8}, "BEB_rate_coefficient_for_Maxwellian_electrons_m³_per_s": {"kT = 2 eV": 4.9e-16, "kT = 3 eV": 4.4e-15, "kT = 5 eV": 3.1e-14, "kT = 10 eV": 1.6e-13}, "agreement": "Its first level, at 9.57 eV, is 2% above ωB97M-V's vertical ionisation energy. Its peak is 12% above that on Hartree–Fock's levels, and its rate at kT = 3 eV is 25% above theirs."}, "in_ωB97M-V": {"dipole_moment_D": 3.1, "mean_polarisability_Å³": 18.4}, "atoms_in_ωB97X-D3(BJ)_Å": "Ga 0.000 0.000 0.000; C 0.627 -1.147 -1.460; H 0.521 -2.208 -1.179; H 1.702 -0.973 -1.634; H 0.087 -0.973 -2.402; C -1.368 1.399 -0.105; H -0.946 2.363 0.222; H -2.192 1.167 0.591; H -1.782 1.518 -1.116; Cl 1.204 -2.335 2.616; Si 1.061 -0.345 2.127; Cl 2.980 0.395 2.084; Cl 0.109 0.578 3.693", "run_times": ["ωB97X-D3(BJ) relaxations of a neutral species, with its vibrations, and its single points in four functionals and with spin–orbit coupling, and its ions at that structure, its Hartree–Fock orbitals and its dipole in small fields, in PySCF (13 atoms): 500 s on 8 vCPUs (AMD EPYC).", "ωB97X-D3(BJ) single points of a neutral and its cation, with the neutral's Hartree–Fock orbitals and G0W0 levels, in PySCF (13 atoms): 214 s on 8 vCPUs (AMD EPYC)."]}